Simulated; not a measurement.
{"formula": "ZrVIr", "space_group": "Amm2", "property": "optical response and colour of a metal", "method": {"name": "r²SCAN", "program": "dft", "known_error": "In our tests on 21 metals, its reflectance near 633 nm missed the measured one by 4 percentage points in the median, but by 19 to 28 in copper, TiN and AuAl₂, and in an earlier test by 38 in VN."}, "notes": ["The spectrum is that of independent particles, without local fields or spin–orbit coupling. The free electrons' damping isn't calculated, but taken as 0.1 eV. The transitions between bands are smeared by 0.1 eV, and their lifetimes, which would smooth peaks and dips, are left out.", "A reflectance is a flat surface's at normal incidence, and the colour is that of its mirror reflection in daylight. They and ε are means over polarisations. The film is free-standing and has that mean ε, and the sunlight is AM1.5G. The sphere is far smaller than the wavelength, and a value for a range is a mean over photon energy.", "The lowest plasmon is taken as the first energy at which ε₁ rises through zero with an ε₂ under 2, or under 5 if that zero is sharp. The strongest peak of energy loss can lie far higher. Over 8 eV ε₁ often grazes zero, so the plasmon can be many eV wide, and another zero could have counted. Its energy hasn't been tested against measurement."], "values": {"unscreened_plasma_energy_of_free_electrons_eV": 1.99, "least_unscreened_plasma_energy_over_polarisations_eV": 1.92, "polarisation_of_plasmon_and_onset": "none, as they are those of the mean ε", "lowest_plasmon_eV": 16.7, "interband_onset_eV": null, "reflectance_percent": {"450 nm": 55, "550 nm": 58, "633 nm": 59, "650 nm": 59}, "permittivity_at_633_nm": {"ε1": 0.32, "ε2": 29}, "interband_ε2": {"0.5 eV": 89, "0.75 eV": 68, "1 eV": 58, "1.25 eV": 48, "1.5 eV": 38, "2 eV": 29, "3 eV": 21, "5 eV": 11}, "colour_CIELAB": {"L*": 81, "a*": 0, "b*": 3, "C*": 3}, "sunlight_absorbed_by_an_opaque_piece_percent": 38, "daylight_through_a_10_nm_film_percent": 17, "width_of_hyperbolic_range_eV": 0.0, "absorption_of_a_small_sphere_in_water_um2_per_um3": {"400 to 700 nm": 11, "700 to 1350 nm": 3.5}, "mean_interband_ε2_from_800_to_2500_nm": 58}, "structure": {"cell": {"a": 8.153, "b": 5.295, "c": 9.201}, "sites": [["Zr", "4c", 0.1939, 0, 0], ["Zr", "4c", 0.3166, 0, 0.3305], ["V", "4c", 0.2517, 0, 0.6656], ["V", "4d", 0, 0.2459, 0.2543], ["Ir", "2a", 0, 0, 0.499], ["Ir", "2b", 0.5, 0, 0.8362], ["Ir", "4e", 0.5, 0.2482, 0.0824]], "relaxed_in": "r²SCAN", "starting_structure": "a calculated one, made by putting other elements into a structure from the Materials Project or the Crystallography Open Database and relaxing it with the learned potential PET-OMat"}, "ground_state": {"method": "r²SCAN", "program": "dft", "energy_above_hull_meV_per_atom": 77, "magnetic_order": "none"}, "notes_on_the_results": {"notes": ["The free electrons' plasma energy is 1.99 eV (1.9 along a, 1.9 along b and 2.1 along c). The mean ε₁ first rises through zero at 1.82 eV, but with an ε₂ of 30 that is too damped to count as a plasmon. The lowest zero that is sharp, or has little loss, is the plasmon at 16.70 eV.", "The mean ε₂ of the transitions between bands is already over 1 at 0.3 eV, the lowest energy that is looked at, so no onset is given. A clear window, in which it stays under 1 just above the plasmon, is looked for only where the plasmon lies under 5 eV.", "At 633 nm, by axis, ε is −0.66 + 31i along a, 2.3 + 28i along b and −0.68 + 28i along c. Depending on the polarisation, it reflects 61% along a, 58% along b and 60% along c, a contrast of 3 points.", "The absorption of a small sphere of it in water has no strong, clear peak between 0.5 and 5 eV, but rises to 48 μm² per μm³ by 5 eV. The sphere's plasmon needs ε₁ near −3.5 and a small ε₂.", "From 1.71 eV to 3.00 eV, ε₁ is negative for one polarisation and positive for another, and that is the widest of several such stretches. But to count as hyperbolic it has to be larger in size than ε₂ in both, and no such range is 0.05 eV wide. Within that stretch it comes nearest at 2.28 eV, where ε is −2.3 + 25i along a, 1.6 + 25i along b and −0.57 + 25i along c.", "The remaining notes are on the crystal's structure and ground state.", "The crystal lies 77 meV per atom above another structure of this formula, one from Alexandria in space group Imma."]}, "run_times": {"this_property": ["r²SCAN single point with independent-particle optics (12 atoms, 320 k-points, 160-point k-mesh for the optics, 205 bands, k·p interpolation between the k-points): 4.2 min on 4 vCPUs (Intel Xeon)."]}}